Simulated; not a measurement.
{"formula": "La8RhAl2", "space_group": "Immm", "property": "Bader charges", "method": {"name": "r²SCAN, with Bader's analysis of the density", "program": "our DFT code", "known_error": "In our tests on over 100 crystals, our DFT code's and VASP's mean charges of an element differed by 0.01 e in the median, and by about 0.3 e at most, in perchlorates, where our DFT code's match a calculation with all the electrons."}, "notes": ["Sites are numbered by element in the order of the structure's list, and are given only where an element's atoms differ by 0.05 e or more.", "A Bader charge is not an oxidation state: in a salt it's usually smaller, and in an alloy it also counts how the atoms share the space.", "Our own script averages the atoms' charges, and gives any maximum of the density on a bond between two like atoms of a non-metal or metalloid to those atoms.", "Electrons between the atoms, as in an electride, count as an atom's unless the density has a maximum there."], "values": {"mean_charges_e": {"La": 0.66, "Rh": -2.06, "Al": -1.62}, "charges_of_unlike_sites_e": {"La1": 0.7, "La2": 0.61, "La3": 0.67}, "mean_basin_volumes_Å3": {"La": 28.6, "Rh": 32.3, "Al": 34.4}}, "structure": {"cell": {"a": 5.547, "b": 7.119, "c": 16.703}, "sites": [["La", "4g", 0, 0.2702, 0], ["La", "4i", 0, 0, 0.2008], ["La", "8l", 0, 0.237, 0.3712], ["Rh", "2b", 0, 0.5, 0.5], ["Al", "4j", 0.5, 0, 0.3149]], "relaxed_in": "r²SCAN", "starting_structure": "a calculated one from the Alexandria database"}, "ground_state": {"method": "r²SCAN", "program": "our DFT code", "energy_above_hull_meV_per_atom": 50, "magnetic_order": "none"}, "run_times": {"this_property": ["Our DFT code, r²SCAN single point with Bader charges (11 atoms, 320 k-points): 16 s on 16 vCPUs (AMD EPYC)."]}}